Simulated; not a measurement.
{"material": "amorphous C₃₉B₃₁H₃₀ at 1.558 g/cm³", "family": "covalent amorphous films", "design": {"base": "C", "second": "H", "second_percent": 30, "third": "B", "third_percent": 31, "fourth": null, "fourth_percent": 0, "packing": 64}, "nominal_atomic_percent": {"B": 31.0, "C": 39.0, "H": 30.0}, "method": "One cell of this glass, which learned potentials quenched from the melt and DFT then relaxed. One cell's values scatter about the glass's. Springs hindered gas molecules from forming while it was hot, and where there is Si they also hinder any O from bonding to C or H. The density is an input. So fast a quench leaves far more dangling bonds than a real film has, and the composition may really crystallise or unmix. VASP then calculated the cells in r²SCAN+rVV10 at one k-point, without spin. A cell counts as relaxed if no force is over 0.15 eV/Å. A learned potential proposes how the ions follow a strain or a field, and directions in which it slides are pinned. That can leave one cell's modulus a fifth too high. The moduli are Voigt's averages, an upper bound. Neighbours are counted within 0.4 Å of the sum of their covalent radii but not across four-membered rings, and their means are over the atoms other than hydrogen. The mean bond length averages each kind of bond's median, and leaves out bonds to hydrogen. The formation energy is from the elements' crystals and molecules, whose runs had their own cutoff and k-meshes, with no correction. The electrons' responses are plain r²SCAN's. The spectrum is of independent electrons on a finer mesh, with the empty bands raised by HSE06's shift. The index is at 633 nm, from ε∞ in a finite field, with that spectrum's dispersion. A defect's absorption can pull a cell's index below √ε∞.", "check_against_measurements": {"summary": "Against measurements on deposited films, at their measured densities, this method's mean error, and its root-mean-square error in a change, were: Young's modulus 15% high and 31% (9 cases, and 4 with no value); index 31% high and 76% (10 cases, and 7 with no value); dielectric constant κ 4% low and 23% (13 cases, and 1 with no value). Over amorphous materials of all sorts, they were 1% high and 2% for 50 bond lengths, and 1% high and 13% for 53 coordination numbers. The index did no better than predicting no change. No formation energy or thermal conductivity was compared.", "properties": {"Young's modulus": {"bar": "missed, with an error in a change of 31%, against a bar of 22% and 143% for predicting no change", "least_change_taken_as_resolved": "37%"}, "dielectric constant κ": {"bar": "missed, with an error in a change of 23%, against a bar of 15% and 40% for predicting no change", "least_change_taken_as_resolved": "27%"}, "mean bond length": {"bar": "missed, with an error in a change of 2.7% among films, against a bar of 2% and 22% for predicting no change", "least_change_taken_as_resolved": "4%"}, "mean coordination number": {"bar": "missed, with an error in a change of 13% (15% among films), against a bar of 10% and 69% for predicting no change", "least_change_taken_as_resolved": "17%"}}, "failed": {"refractive index": "an error in a change of 76%, against a bar of 3.5% and 18% for predicting no change"}}, "atoms_in_the_cell": {"B": 40, "C": 50, "H": 38}, "density_g_per_cm3": 1.558, "youngs_modulus_gpa": 99.583, "mean_coordination": 3.678, "mean_bond_length_angstrom": 1.578, "formation_energy_ev_per_atom": 0.175, "pressure_gpa": -0.513, "bulk_modulus_gpa": 73.915, "shear_modulus_gpa": 39.038, "hse06_gap_between_levels_at_gamma_ev": 0.786, "failures": ["It gave no response to a field. Its ε∞ was very uneven or far too large, as a level in the gap can make it, and is left out."], "structure_from_the_learned_potential": {"cubic_cell_side_angstrom": 10.452, "positions_angstrom": {"B": [[10.175, 10.086, 5.333], [10.27, 5.428, 1.21], [2.744, 2.616, 9.362], [0.379, 0.598, 0.806], [9.593, 2.083, 5.175], [1.599, 0.193, 6.554], [6.636, 3.256, 6.714], [1.54, 6.574, 5.33], [2.873, 5.44, 9.075], [10.358, 1.93, 6.703], [1.23, 4.1, 3.129], [9.846, 7.364, 10.356], [5.064, 9.955, 0.22], [8.012, 9.167, 6.3], [7.385, 10.188, 1.445], [5.91, 8.243, 8.812], [4.88, 0.435, 2.344], [7.962, 7.144, 1.563], [5.496, 7.312, 0.804], [3.696, 7.812, 4.425], [8.127, 6.533, 6.929], [9.085, 0.442, 1.416], [8.591, 6.198, 9.586], [8.581, 9.447, 3.875], [9.861, 7.497, 5.293], [10.355, 3.993, 8.235], [2.533, 7.865, 9.666], [1.464, 4.244, 10.28], [2.193, 4.763, 1.893], [7.482, 8.758, 0.127], [2.292, 1.514, 2.448], [0.152, 5.346, 3.754], [3.551, 3.921, 0.84], [0.538, 1.942, 4.374], [8.645, 2.017, 6.598], [2.881, 10.191, 8.744], [2.437, 9.917, 0.648], [3.699, 5.404, 1.68], [0.372, 2.776, 1.874], [2.712, 5.742, 3.078]], "C": [[9.027, 7.113, 2.729], [8.652, 10.187, 5.281], [4.094, 6.659, 0.773], [8.31, 7.403, 0.051], [6.616, 9.71, 6.77], [2.582, 8.691, 8.407], [9.901, 1.825, 1.062], [6.494, 6.735, 1.881], [1.832, 2.086, 8.238], [10.033, 5.793, 10.121], [8.84, 7.869, 3.969], [8.847, 4.29, 7.816], [2.37, 5.641, 7.59], [2.951, 4.064, 9.838], [0.835, 4.212, 1.315], [8.109, 3.38, 7.128], [8.342, 10.44, 2.702], [0.105, 5.976, 5.144], [10.006, 9.846, 0.253], [3.75, 2.403, 1.106], [5.78, 9.378, 7.764], [1.68, 0.292, 1.697], [0.579, 0.951, 5.593], [3.772, 9.404, 4.308], [0.396, 4.872, 9.387], [2.156, 8.158, 7.206], [5.837, 8.573, 10.31], [2.086, 6.75, 6.821], [3.491, 6.684, 9.829], [3.58, 0.102, 10.177], [4.812, 9.74, 3.319], [6.047, 3.602, 5.29], [0.671, 2.732, 7.745], [1.511, 9.095, 6.315], [8.135, 5.565, 8.238], [2.2, 0.766, 7.817], [1.269, 2.47, 3.176], [5.675, 2.632, 7.793], [8.251, 1.186, 5.344], [9.915, 6.076, 2.549], [2.435, 6.97, 3.998], [5.97, 0.405, 1.185], [8.834, 7.863, 6.676], [3.898, 1.727, 2.375], [1.712, 8.497, 0.395], [8.484, 10.092, 0.019], [0.443, 8.745, 5.517], [0.23, 8.616, 0.164], [4.938, 7.109, 5.079], [3.633, 1.656, 10.279]], "H": [[6.758, 4.017, 4.578], [9.455, 2.275, 0.171], [10.361, 5.296, 5.975], [5.826, 7.735, 5.112], [9.3, 1.268, 7.413], [2.839, 9.918, 4.087], [4.776, 2.178, 7.374], [4.094, 9.745, 5.31], [5.196, 6.146, 4.646], [5.563, 2.722, 4.859], [4.921, 10.041, 7.878], [4.291, 6.867, 9.09], [6.185, 6.995, 2.895], [4.19, 2.446, 3.149], [3.699, 7.53, 1.35], [7.325, 8.843, 1.527], [6.435, 5.639, 1.856], [8.104, 0.951, 3.145], [5.244, 4.331, 5.434], [7.477, 6.065, 6.037], [7.869, 7.48, 4.339], [5.685, 9.09, 3.351], [4.1, 5.387, 2.927], [9.477, 8.165, 7.516], [6.117, 1.426, 0.816], [2.202, 4.705, 7.06], [6.134, 7.137, 8.415], [7.39, 1.492, 4.768], [7.064, 5.328, 8.305], [1.805, 7.852, 1.283], [1.73, 7.592, 3.43], [8.264, 0.325, 9.651], [6.293, 0.128, 6.195], [4.683, 6.908, 6.127], [6.185, 1.919, 8.44], [5.347, 3.46, 8.436], [1.223, 10.057, 2.434], [4.559, 1.94, 9.736]]}}, "structure_relaxed_by_dft": {"cubic_cell_side_angstrom": 10.452, "positions_angstrom": {"B": [[10.248, 10.078, 5.258], [10.354, 5.546, 1.026], [2.82, 2.597, 9.347], [0.329, 0.738, 0.793], [9.558, 2.113, 5.151], [1.637, 0.149, 6.486], [6.671, 3.275, 6.857], [1.409, 6.5, 5.44], [2.79, 5.45, 9.184], [10.438, 1.94, 6.616], [1.159, 4.095, 3.145], [9.923, 7.496, 10.251], [5.081, 9.921, 0.184], [8.05, 9.16, 6.249], [7.367, 10.17, 1.455], [5.984, 8.229, 8.796], [4.886, 0.416, 2.362], [8.004, 7.053, 1.504], [5.522, 7.269, 0.757], [3.677, 7.71, 4.489], [8.119, 6.497, 6.95], [9.015, 0.574, 1.378], [8.755, 6.246, 9.547], [8.665, 9.482, 3.827], [9.832, 7.494, 5.236], [10.448, 3.999, 8.218], [2.473, 7.891, 9.744], [1.545, 4.286, 10.159], [2.192, 4.713, 1.921], [7.518, 8.771, 0.144], [2.303, 1.589, 2.402], [0.103, 5.358, 3.647], [3.564, 3.89, 0.846], [0.496, 1.981, 4.337], [8.698, 1.992, 6.637], [2.901, 10.16, 8.737], [2.445, 9.968, 0.632], [3.633, 5.45, 1.722], [0.296, 2.898, 1.814], [2.711, 5.659, 3.157]], "C": [[9.037, 7.123, 2.65], [8.701, 10.201, 5.25], [4.066, 6.707, 0.835], [8.416, 7.434, 0.051], [6.642, 9.677, 6.704], [2.479, 8.672, 8.466], [9.819, 1.955, 1.036], [6.563, 6.516, 1.675], [1.884, 2.056, 8.235], [10.28, 6.009, 9.948], [8.872, 7.88, 3.898], [8.926, 4.258, 7.892], [1.933, 5.593, 7.873], [3.064, 4.039, 9.823], [0.87, 4.272, 1.136], [8.154, 3.349, 7.22], [8.384, 0.035, 2.673], [0.024, 5.917, 5.089], [9.984, 9.979, 0.193], [3.802, 2.397, 1.142], [5.83, 9.332, 7.725], [1.663, 0.431, 1.588], [0.681, 0.928, 5.5], [3.724, 9.307, 4.227], [0.745, 5.143, 9.094], [1.96, 8.121, 7.282], [5.851, 8.543, 10.304], [1.787, 6.749, 6.982], [3.429, 6.705, 9.896], [3.614, 0.087, 10.18], [4.837, 9.754, 3.394], [6.02, 3.609, 5.466], [0.742, 2.713, 7.716], [1.479, 9.062, 6.289], [8.21, 5.564, 8.277], [2.226, 0.714, 7.803], [1.216, 2.519, 3.106], [5.737, 2.648, 7.953], [8.256, 1.21, 5.352], [9.978, 6.123, 2.414], [2.42, 6.828, 4.158], [5.951, 0.38, 1.18], [8.824, 7.826, 6.623], [3.928, 1.715, 2.419], [1.679, 8.576, 0.434], [8.45, 10.158, 10.452], [0.452, 8.714, 5.432], [0.227, 8.789, 0.078], [4.925, 7.058, 5.154], [3.69, 1.633, 10.3]], "H": [[6.67, 4.075, 4.72], [9.395, 2.35, 0.101], [10.124, 5.207, 5.847], [5.812, 7.688, 5.221], [9.382, 1.241, 7.405], [2.77, 9.76, 3.953], [4.848, 2.153, 7.543], [3.947, 9.597, 5.284], [5.212, 6.099, 4.715], [5.585, 2.691, 5.047], [4.938, 9.964, 7.831], [4.229, 6.81, 9.129], [6.192, 6.446, 2.708], [4.167, 2.422, 3.229], [3.622, 7.541, 1.423], [7.313, 8.864, 1.53], [6.528, 5.474, 1.302], [8.13, 0.99, 3.149], [5.162, 4.268, 5.654], [7.446, 5.994, 6.087], [7.817, 7.647, 4.192], [5.787, 9.249, 3.607], [4.075, 5.422, 2.968], [9.482, 8.159, 7.454], [6.063, 1.415, 0.82], [1.958, 4.685, 7.273], [6.248, 7.123, 8.413], [7.342, 1.48, 4.826], [7.148, 5.314, 8.435], [1.675, 7.977, 1.364], [1.694, 7.414, 3.558], [8.17, 0.386, 9.643], [6.285, 0.076, 6.115], [4.652, 6.824, 6.197], [6.266, 1.951, 8.612], [5.386, 3.485, 8.575], [1.172, 10.238, 2.355], [4.611, 1.942, 9.766]]}}, "run_times": ["melt and quenches on learned NEPs in LAMMPS, and an anneal on PET-MAD-S 1.6, 6 runs (127 to 128 atoms): 6,416 to 11,173 s each on 4 vCPUs (AMD EPYC).", "r²SCAN+rVV10 relaxation in VASP, 6 runs (127 to 128 atoms): 542 to 2,592 s each on 16 vCPUs (AMD EPYC, Intel Xeon).", "r²SCAN response to a field in VASP, 3 runs (128 atoms): 1,281 to 3,494 s each on 16 vCPUs (AMD EPYC).", "r²SCAN+rVV10 force constants in VASP, 3 runs (128 atoms): 472 to 1,362 s each on 16 vCPUs (AMD EPYC).", "r²SCAN+rVV10 elastic constants in VASP, 6 runs (127 to 128 atoms): 1,069 to 1,548 s each on 16 vCPUs (AMD EPYC).", "HSE06 levels in VASP, 4 runs (128 atoms): 91 to 112 s each on 16 vCPUs (AMD EPYC).", "r²SCAN optical spectrum in VASP, 4 runs (128 atoms): 300 to 413 s each on 16 vCPUs (AMD EPYC, Intel Xeon).", "r²SCAN response to a field in VASP, with no result: 83 s on 16 vCPUs (AMD EPYC)."]}